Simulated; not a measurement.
{"formula": "SrCaAuBi", "space_group": "F-43m", "property": "relaxed structure and formation energy", "method": {"name": "r²SCAN+rVV10", "program": "dft", "known_error": "On compounds with a large volume per atom in our tests, it missed measured formation enthalpies by 0.06 eV per atom and volumes by 1.7% on average. Its competing phases and elements may have used one too. Put on one zero, their energies agreed within 0.13 meV per atom in nine of ten, but about one magnetic run in fifty ended in another state."}, "notes": ["A learned potential took the relaxation's first steps, and DFT finished it. No distortion of lower symmetry was looked for, except any that an order of spins or orbitals brings, so the crystal may be unstable against one.", "The values with spin–orbit coupling rest on a further run, with no atom moved. All the others leave it out. In our tests on four compounds of Pb, formation energies lay 0.12 eV per atom below measured enthalpies on average without the coupling, and 0.03 below with it.", "The hull is built from a list of measured and predicted phases of these elements, in the same method. Most of those were relaxed by a learned potential and then loosely by DFT, which in a few left the potential's cell as it was.", "In our tests the cohesive energies of 22 transition metals missed by 0.4 eV per atom on average, and a compound carries its elements' errors in proportion.", "Without spin–orbit coupling, which lowers free atoms of Tl, Pb, Bi and Po, the cohesive energy is too high.", "Our list of phases has no other structure of this formula, so none was compared.", "Its two gaps alone don't show whether spin–orbit coupling has inverted the bands.", "Without spin–orbit coupling, the gap in r²SCAN+rVV10 of a compound of Pb, Bi or Po can be far wider than the real one, as it is in PbTe and Bi₂Te₃.", "With spin–orbit coupling a gap in r²SCAN+rVV10 is usually too narrow, unless the bands are inverted, so it needn't be nearer the real one than the gap without."], "caution": "Some of these results are doubtful; see the notes after them.", "values": {"formation_energy_eV_per_atom": -0.931, "energy_above_hull_meV_per_atom": 54, "cohesive_energy_eV_per_atom": 3.56, "band_gap_eV": 0.5, "gap_is_direct": false, "least_direct_gap_eV": 0.54, "density_g_per_cm3": 7.68, "volume_Å3_per_atom": 28.83, "magnetic_order": "none", "formation_energy_with_spin_orbit_eV_per_atom": -0.909, "band_gap_with_spin_orbit_eV": 0.23, "least_direct_gap_with_spin_orbit_eV": 0.23, "dimensions_of_bonding": 3, "is_polar": false, "nearest_neighbours_Å": {"Ca–Au": 3.35, "Sr–Au": 3.35, "Sr–Bi": 3.35}, "neighbours": {"Sr": "4 Au at 3.35 Å, 4 Bi at 3.35 Å and 6 Ca at 3.86 Å", "Ca": "4 Au at 3.35 Å, 4 Bi at 3.35 Å and 6 Sr at 3.86 Å", "Au": "4 Ca at 3.35 Å and 4 Sr at 3.35 Å", "Bi": "4 Sr at 3.35 Å and 4 Ca at 3.35 Å"}, "shortest_distances_of_other_pairs_Å": {"Au–Bi": 3.86}, "lowest_mixture_of_other_formulas": [{"formula": "Sr5AuBi3", "space_group": "P6_3/mcm", "share_of_atoms": 0.45, "formation_energy_eV_per_atom": -1.093, "structure_is_from": "our own calculations"}, {"formula": "Ca5AuBi3", "space_group": "Cmc2_1", "share_of_atoms": 0.3, "formation_energy_eV_per_atom": -1.041, "structure_is_from": "our own calculations"}, {"formula": "CaAu2", "space_group": "Imma", "share_of_atoms": 0.25, "formation_energy_eV_per_atom": -0.723, "structure_is_from": "the Materials Project"}], "energy_above_that_mixture_meV_per_atom": 54}, "structure": {"cell": {"a": 7.726}, "sites": [["Sr", "4a", 0, 0, 0], ["Ca", "4b", 0.5, 0.5, 0.5], ["Au", "4c", 0.25, 0.25, 0.25], ["Bi", "4d", 0.75, 0.75, 0.75]], "relaxed_in": "r²SCAN+rVV10", "before_relaxation": {"source": "a calculated one from the Alexandria database", "space_group": "F-43m", "cell": {"a": 7.826}, "sites": [["Sr", "4a", 0, 0, 0], ["Ca", "4b", 0.5, 0.5, 0.5], ["Au", "4c", 0.25, 0.25, 0.25], ["Bi", "4d", 0.75, 0.75, 0.75]]}}, "notes_on_the_results": {"notes": ["With a gap as narrow as this crystal's, r²SCAN+rVV10 can put the wrong valley lowest, as it does in Ge.", "The formation energy is relative to fcc Sr (ferromagnetic in r²SCAN+rVV10, unlike the real metal; the moments lower it by about 8 meV per atom), fcc Ca, fcc Au and rhombohedral Bi.", "No moments survive from a start with parallel spins.", "The band gap is indirect, from L to a point near k = (0.4, 0, 0). The least direct gap lies at L. Here k is in the reciprocal axes of the conventional cell."]}, "run_times": {"relaxation_and_ground_state": ["The learned potential PET-MAD, first guess at the structure, which DFT may not use (4 atoms): 10 s on 4 vCPUs (AMD EPYC).", "r²SCAN+rVV10 single point, 4 runs (4 atoms): from 6 s (5×5×5 k-mesh) to 11 s (7×7×7 k-mesh) on 4 vCPUs (AMD EPYC), summing to 37 s.", "r²SCAN+rVV10 relaxation (4 atoms, 6×6×6 k-mesh, 4 steps): 11 s on 4 vCPUs (AMD EPYC).", "r²SCAN+rVV10 single point with band energies, 4 runs (4 atoms, 6×6×6 k-mesh): from 6 s (bands at 30 k-points) to 11 s (bands at 47 k-points) on 4 vCPUs (AMD EPYC), summing to 32 s.", "r²SCAN+rVV10+SOC single point with band energies (4 atoms, 5×5×5 k-mesh, bands at 9 k-points): 14 s on 4 vCPUs (AMD EPYC).", "r²SCAN+rVV10+SOC single point with band energies (4 atoms, 5×5×5 k-mesh, with a search for the band edges over many further k-points): 9 s on 16 vCPUs (AMD EPYC).", "Together these used 9.3 vCPU-minutes."]}}